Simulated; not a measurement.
{"title": "Diffusion of La through NbC, by Nb vacancies", "series": ["Guests in NbC, on the Nb site", "La in conducting carbides, on a metal's site"], "method": "Plane-wave PAW DFT in our DFT code, in a neutral periodic cell of the ideal crystal, of fixed size, at 0 K, with no zero-point energy or spin–orbit coupling. The learned potential PET-OMat-S 1.0 proposed starting structures, and gives none of the values. r²SCAN relaxed them with quicker settings: a 2×2×2 k-mesh, a smearing of 0.2 eV, coarser grids, larger cores for a host's late metals, and plane waves that fade out around 390 eV. r²SCAN's energies are single points at those structures, on a 5×5×5 mesh (interpolated from a coarser one) with that cutoff at 390 eV and a search for lower electronic and magnetic states, and are extrapolated from a smearing of 0.1 eV to none. PBEsol, RPBE and optB86b-vdW gave single points on the coarse mesh, with spin only where r²SCAN has moments and with those structures stretched to each one's own lattice, and take r²SCAN's correction for the mesh.", "search": "The potential found 34 forms and tried 153 paths between them. r²SCAN then made 20 relaxations, screened the saddles that could matter by single points, and made 17 climbing-image elastic bands, from bent starts. No saddle's vibrations were calculated. The search allows one vacancy, within 5.8 Å of the guest, and at most one host atom on a wrong site, so it leaves out clusters of vacancies. This is diffusion through the perfect lattice, while in a real film grain boundaries are often much faster.", "definitions": "The migration barrier is the highest saddle of the lowest path found on which the guest can travel without end, over the defect's lowest form. The pair has to travel as a whole, so the vacancy must also get round the guest, or leave it and come back. A binding energy is positive where the two attract. The activation energies are the highest saddle over the lone guest on its site, with and without the cost of making the vacancy, and hold at low temperature while few guests are paired. But where a vacancy costs less than the binding energy, most guests on these sites are paired in equilibrium, so the one with equilibrium vacancies counts from the pair, and equals the migration barrier. Clusters aren't allowed for. A guest that prefers another sort of site has to pay that difference too. A removed host atom goes to a reservoir at either of two limits. Each is where the host meets that pure element (body-centred cubic Nb; diamond) or, if that comes first, where the other element's vacancies cost nothing. Each method has its own limits, which are named as in r²SCAN. These are outer bounds, which ignore antisites, the host's other compounds and any that the guest would form. A relaxation volume is by how much the defect would swell a free crystal, and directions are on the conventional cell's three axes.", "known_errors": "Against measurements, the main method's activation energies with equilibrium vacancies, taken at a pure element's chemical potential or midway between the two and not at these records' narrower limits, were 51% off on average (2.25 eV, and at worst 101% too high, for Mo in MoSi₂) for 10 cases in TiC, ZrC, NbC, NiAl, MoSi₂, TiSi₂, CoSi₂ and TiN, and 9 were too high. That misses our mark for the values. The other functionals erred alike. The cell's size and the search's limits explain a part. The rest, which wasn't tested, is probably that real samples are off stoichiometry, and diffuse by clusters of defects or along boundaries. So diffusion in a real film may be many decades faster. The barrier wasn't checked apart from the other terms. In tests, a final mesh 1.6 times as dense moved 9 barriers by 0.01 eV on average (0.4% of their size, and 0.03 eV at most), and 21 vacancies' formation energies by 0.03 eV on average (1.4% of their size, and 0.13 eV at most). Cells of twice the size moved 14 barriers by 0.09 eV on average (3.0% of their size, and 0.39 eV at most), and 12 vacancies' formation energies by 0.07 eV on average (2.3% of their size, and 0.29 eV at most). VASP in our DFT code's place moved 7 barriers by 0.01 eV on average (0.3% of their size, and 0.02 eV at most), and 4 vacancies' formation energies by 0.01 eV on average (0.3% of their size, and 0.02 eV at most). The search can miss a lower path or form. Of 53 routes that a test searched again, twice as hard and with other potentials, 4 ended with a saddle or a resting form over 0.1 eV lower, and 2 with one that much higher, by up to 23% of the barrier. Binding energies are less sure in proportion. The denser mesh moved 7 of them by 0.03 eV on average (9% of their size, and 0.06 eV at most), and the larger cells moved 10 by 0.04 eV (10%, and 0.14 eV at most).", "doubts": ["Some of these results are doubtful; see the notes after them."], "host": {"name": "NbC", "structure": "rock salt", "space_group": "Fm-3m (225)", "r²SCAN lattice constants, Å": [4.482, 4.482, 4.482], "r²SCAN bulk modulus, GPa": 311, "supercell": "128 sites, at least 12.68 Å from their images", "formation energy, eV per atom": {"r²SCAN": -0.69, "PBEsol": -0.63, "RPBE": -0.61, "optB86b-vdW": -0.65}, "r²SCAN mean Bader charges, e": {"Nb": 1.85, "C": -1.85}, "r²SCAN chemical potentials, in eV from the pure elements'": {"Nb-rich (where C vacancies cost nothing)": {"Nb": -1.32, "C": -0.06}, "C-rich": {"Nb": -1.38, "C": 0.0}}}, "values": {"migration barrier, eV": {"r²SCAN": 4.17, "PBEsol": 4.83, "RPBE": 4.32, "optB86b-vdW": 4.44}, "vacancy's formation energy, eV": {"against pure Nb": {"r²SCAN": 4.43, "PBEsol": 4.94, "RPBE": 4.22, "optB86b-vdW": 4.68}, "Nb-rich (where C vacancies cost nothing)": {"r²SCAN": 3.11, "optB86b-vdW": 3.5}, "C-rich": {"r²SCAN": 3.04, "optB86b-vdW": 3.38}}, "activation energy with equilibrium vacancies, eV": {"Nb-rich (where C vacancies cost nothing)": {"r²SCAN": 6.89, "optB86b-vdW": 7.29}, "C-rich": {"r²SCAN": 6.82, "optB86b-vdW": 7.17}}, "binding energy of the lowest pair, eV": {"r²SCAN": 0.39, "PBEsol": 1.2, "RPBE": 0.79, "optB86b-vdW": 0.66}, "activation energy at a fixed concentration of vacancies, eV": {"r²SCAN": 3.78, "PBEsol": 3.63, "RPBE": 3.53, "optB86b-vdW": 3.79}, "r²SCAN binding energy of a pair 5.49 Å apart, partly with the quicker settings, eV": -0.25, "the path's highest hop that moves the guest": {"in which": "the guest moves 2.29 Å", "its top over the lowest pair, eV": {"r²SCAN": 3.1, "PBEsol": 4.0, "RPBE": 3.36, "optB86b-vdW": 3.51}}, "directions": "That barrier is for travel in all three dimensions.", "agreement": "r²SCAN, PBEsol, RPBE and optB86b-vdW put the migration barrier from 4.17 to 4.83 eV, a spread of 16% of r²SCAN's value."}, "rates": {"about": "Each is log₁₀ of a rate in s⁻¹, as ν exp(−E/kT) with that functional's energy. ν is 5.7 THz, the frequency in a sine-shaped well of the limiting hop's r²SCAN height, length and mass. That leaves out the entropy and the number of equivalent hops, which can add two or more decades, and an error of 0.1 eV is 0.75 decades at 400 °C.", "one pair's passages over the highest saddle": {"100 °C": {"r²SCAN": -43.6, "PBEsol": -52.4, "RPBE": -45.6, "optB86b-vdW": -47.3}, "400 °C": {"r²SCAN": -18.5, "PBEsol": -23.4, "RPBE": -19.6, "optB86b-vdW": -20.5}, "800 °C": {"r²SCAN": -6.8, "PBEsol": -9.9, "RPBE": -7.6, "optB86b-vdW": -8.1}}}, "the lowest form, in r²SCAN": {"form": "The guest is on a site of Nb, 0.39 Å from its centre. Empty or shared sites: C (2.0 Å from the guest), C (2.0 Å from the guest), C (3.5 Å from the guest). An atom of C (2.9 Å from the guest) stands on a site of Nb. An atom of C (2.5 Å from the guest) lies off the sites, 1.4 Å from an atom of C. An atom of C (3.0 Å from the guest) lies off the sites, 1.47 Å from an atom of C.", "guest's nearest atoms' distances, Å": {"C": [2.42, 2.45, 2.49, 2.55, 2.56, 2.93, 3.0], "Nb": [3.13, 3.14, 3.14]}, "guest's Bader charge, e": 1.4, "guest's Bader volume, Å³": 17.6, "guest's moment, μB": 0.0, "relaxation volume, Å³": 7.9, "atoms around the guest (x y z from it, Å)": "C -2.38 -0.31 -0.29; C 2.42 -0.30 -0.28; C 1.07 1.57 1.61; C 0.03 -0.28 -2.53; C 0.03 -2.55 -0.25; C -0.14 2.40 1.68; C -1.50 1.87 1.80; Nb -2.40 -0.28 1.99; Nb -2.42 1.98 -0.28; Nb 2.40 -0.31 2.00; Nb 2.47 1.98 -0.32; Nb 0.02 1.96 -2.65; Nb 0.03 -2.68 1.99; Nb -2.23 -0.27 -2.49; Nb -2.21 -2.52 -0.24; Nb 2.29 -0.28 -2.48; Nb 2.27 -2.51 -0.23"}, "the highest saddle, in r²SCAN": {"on a hop in which": "an atom of Nb moves 2.54 Å", "guest's nearest atoms' distances, Å": {"C": [2.35, 2.45, 2.47, 2.59, 2.78, 2.86], "Nb": [3.04]}, "guest's Bader charge, e": 1.46, "guest's Bader volume, Å³": 17.3, "guest's moment, μB": 0.0, "relaxation volume, Å³": 14.3, "atoms around the guest (x y z from it, Å)": "C 0.06 -0.63 2.26; C -2.38 -0.57 -0.24; C 2.39 -0.59 -0.26; C -0.01 -0.56 -2.53; C 0.00 -2.77 -0.20; C -0.62 2.29 1.59; Nb -2.49 1.72 -0.31; Nb 2.56 1.68 -0.35; Nb 0.02 1.67 -2.66; C -1.89 1.64 1.94; Nb -2.32 -0.59 2.10; Nb 2.35 -0.65 2.06; Nb -2.25 -0.55 -2.48; Nb 2.24 -0.56 -2.49; C 2.48 1.61 1.70; Nb 0.01 -2.81 2.02"}, "path": {"about": "Energies here are r²SCAN's with the quicker settings, over form A, which is the lowest with the final ones. These hops can be repeated without end, and each round advances the guest by 1.58 Å along [1 0 -1] on average.", "forms": {"A": {"energy, eV": 0.0, "form": "The guest is on a site of Nb, 0.39 Å from its centre. Empty or shared sites: C (2.0 Å from the guest), C (2.0 Å from the guest), C (3.5 Å from the guest). An atom of C (2.9 Å from the guest) stands on a site of Nb. An atom of C (2.5 Å from the guest) lies off the sites, 1.4 Å from an atom of C. An atom of C (3.0 Å from the guest) lies off the sites, 1.47 Å from an atom of C."}, "B": {"energy, eV": 0.6, "form": "The guest is on a site of Nb, 0.45 Å from its centre. Empty or shared sites: C (1.9 Å from the guest), C (2.0 Å from the guest), Nb (2.7 Å from the guest). An atom of C (2.6 Å from the guest) lies off the sites, 1.43 Å from an atom of C. An atom of C (2.6 Å from the guest) lies off the sites, 1.42 Å from an atom of C."}, "C": {"energy, eV": 0.59, "form": "The guest is on a site of Nb, 0.41 Å from its centre. Empty or shared sites: C (1.8 Å from the guest), Nb (2.8 Å from the guest). An atom of C (2.6 Å from the guest) lies off the sites, 1.34 Å from an atom of C."}, "D": {"energy, eV": 0.28, "form": "The guest is on a site of Nb, 0.54 Å from its centre. Empty or shared sites: C (1.7 Å from the guest), Nb (2.7 Å from the guest). An atom of C (2.9 Å from the guest) lies off the sites, 1.46 Å from an atom of C."}, "E": {"energy, eV": 0.64, "form": "The guest is on a site of Nb, 0.57 Å from its centre. Empty or shared sites: C (1.7 Å from the guest), Nb (2.6 Å from the guest). An atom of C (3.3 Å from the guest) lies off the sites, 1.34 Å from an atom of C."}, "F": {"energy, eV": 0.36, "form": "The guest is on a site of Nb, 0.58 Å from its centre. Empty or shared sites: C (1.7 Å from the guest), Nb (2.7 Å from the guest). An atom of C (3.4 Å from the guest) lies off the sites, 1.46 Å from an atom of C."}, "G": {"energy, eV": 0.12, "form": "The guest is on a site of Nb, 0.61 Å from its centre. Empty or shared sites: C (1.7 Å from the guest), Nb (2.6 Å from the guest). An atom of C (3.0 Å from the guest) lies off the sites, 1.39 Å from an atom of C."}, "H": {"energy, eV": 2.18, "form": "The guest is on a site of Nb, 0.38 Å from its centre. Empty or shared sites: C (1.9 Å from the guest), Nb (5.3 Å from the guest). An atom of C (2.8 Å from the guest) lies off the sites, 1.44 Å from an atom of C."}, "I": {"energy, eV": 0.65, "form": "The guest is on a site of Nb, 0.01 Å from its centre. Empty site: Nb (5.5 Å from the guest)."}, "J": {"energy, eV": 2.23, "form": "The guest is on a site of Nb, 0.46 Å from its centre. Empty or shared sites: C (1.8 Å from the guest), C (2.1 Å from the guest), Nb (2.7 Å from the guest). An atom of C (2.4 Å from the guest) lies off the sites, 1.25 Å from an atom of C. An atom of C (2.5 Å from the guest) lies off the sites, 1.25 Å from an atom of C."}}, "hops": [{"from": "A", "to": "B", "in which": "an atom of C moves 0.92 Å and an atom of C moves 0.78 Å", "top, eV": 0.97}, {"from": "B", "to": "C", "in which": "an atom of C moves 1.51 Å", "top, eV": 1.43}, {"from": "C", "to": "D", "in which": "an atom of C moves 0.48 Å and an atom of C moves 0.48 Å", "top, eV": 0.71}, {"from": "D", "to": "E", "in which": "an atom of C moves 0.69 Å", "top, eV": 0.75}, {"from": "E", "to": "F", "in which": "an atom of C moves 0.63 Å and an atom of C moves 0.5 Å", "top, eV": 0.8}, {"from": "F", "to": "G", "in which": "an atom of C moves 1.09 Å", "top, eV": 0.75}, {"from": "G", "to": "H", "in which": "an atom of Nb moves 2.54 Å", "top, eV": 4.19}, {"from": "H", "to": "I", "in which": "an atom of C moves 1.68 Å", "top, eV": 3.0}, {"from": "I", "to": "H", "in which": "an atom of C moves 1.68 Å", "top, eV": 3.0}, {"from": "H", "to": "G", "in which": "an atom of Nb moves 2.54 Å", "top, eV": 4.19}, {"from": "G", "to": "F", "in which": "an atom of C moves 1.09 Å", "top, eV": 0.75}, {"from": "F", "to": "E", "in which": "an atom of C moves 0.63 Å and an atom of C moves 0.5 Å", "top, eV": 0.8}, {"from": "E", "to": "D", "in which": "an atom of C moves 0.69 Å", "top, eV": 0.75}, {"from": "D", "to": "J", "in which": "an atom of C moves 1.67 Å", "top, eV": 2.57}, {"from": "J", "to": "J", "in which": "the guest moves 2.29 Å", "top, eV": 3.21}, {"from": "J", "to": "D", "in which": "an atom of C moves 1.67 Å", "top, eV": 2.57}, {"from": "D", "to": "C", "in which": "an atom of C moves 0.48 Å and an atom of C moves 0.48 Å", "top, eV": 0.71}, {"from": "C", "to": "B", "in which": "an atom of C moves 1.51 Å", "top, eV": 1.43}, {"from": "B", "to": "A", "in which": "an atom of C moves 0.92 Å and an atom of C moves 0.78 Å", "top, eV": 0.97}, {"from": "A", "to": "A", "in which": "an atom of C moves 1.06 Å", "top, eV": 0.77}]}, "notes_on_the_results": {"doubts": ["In PBEsol and RPBE, unlike r²SCAN, this ideal crystal would gain by forming vacancies or its elements at any chemical potentials, so they have no values at the limits. In PBEsol that may come only from a slight distortion of the perfect supercell.", "In r²SCAN the guest and a vacancy on the Nb sites still repel by 0.25 eV when 5.49 Å apart. If that comes from the cell's size, that site's solution, binding and activation energies are off by up to as much.", "A host atom's hop limits the path, and atoms can take wrong sites well under its top. Cycles with two host atoms on wrong sites weren't tried, so the barrier is an upper bound.", "The host's atoms are arranged otherwise in the lowest pair than round the lone vacancy. The other methods take r²SCAN's choice for each, which may itself make their binding energies differ."]}, "run_times": ["r²SCAN relaxation of the perfect supercell, in our DFT code (128 atoms): 99 s on 16 vCPUs (AMD EPYC).", "r²SCAN single points at the full cutoff, on the fine mesh with a search for lower electronic states, and on the coarse mesh, in our DFT code, 2 runs (127 to 128 atoms): 658 to 736 s each on 16 vCPUs (AMD EPYC).", "single points in PBEsol, RPBE, optB86b-vdW, in our DFT code, 2 runs (127 to 128 atoms): 96 s each on 8 vCPUs (AMD EPYC).", "relaxations of a reference crystal or molecule in each functional, in our DFT code, 8 runs (1 to 8 atoms): 4 to 21 s each on 8 vCPUs (AMD EPYC).", "a search for forms and paths with the learned potential PET-OMat-S 1.0, which only proposes structures (127 atoms): 2,051 s on 8 vCPUs (Intel Xeon).", "a stretch of the search for the lowest path, which is many r²SCAN relaxations and elastic bands, in our DFT code (127 atoms): 386 s on one H100.", "r²SCAN single points at the full cutoff, on the fine mesh with a search for lower electronic states, and on the coarse mesh, in our DFT code, 4 runs (127 to 128 atoms): 26 to 33 s each on one H100.", "single points in PBEsol, RPBE, optB86b-vdW, in our DFT code, 2 runs (127 to 128 atoms): 18 to 23 s each on one H100.", "a search for single sites' forms with the learned potential PET-OMat-S 1.0, which only proposes structures, 2 runs (127 to 128 atoms): 60 to 439 s each on 4 vCPUs (AMD EPYC).", "r²SCAN relaxations of one site, in our DFT code, 2 runs (127 to 128 atoms): 122 to 807 s each on 8 vCPUs (AMD EPYC, AMD EPYC 9755)."]}